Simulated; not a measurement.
{"property": "binding energies and charge levels of a defect pair", "host": "rutile SnO₂", "formula": "SnO2", "space_group": "P4_2/mnm", "defect": "F on a site of O next to Ta on a site of Sn", "symbol": "F_O–Ta_Sn", "method": "The defects' values and the gaps are calculated by DFT, and not measured. The main ones are the hybrid HSE06's, with PBE0's and r²SCAN's beside them where those were obtained. The program is the DFT code, a plane-wave PAW code, at 420 eV, with one mean-value k-point in each supercell. In every functional the cell is held at r²SCAN's lattice, and the host's sites and the distances between them are r²SCAN's. At each charge r²SCAN relaxed many starts in the small cell (sites, bonds made or broken, spins and random moves), and the best of those in the main cell. HSE06 then relaxed the best few at the charges that might be stable, with further starts where a carrier might settle on one atom. PBE0, whose gap is wider, relaxed HSE06's lowest states again. Charged cells have Kumagai and Oba's correction (Phys. Rev. B 89, 195205), by our own code, with the static permittivity. Band edges are the perfect crystal's in the same functional, a hybrid's from a coarse mesh plus r²SCAN's change to a fine one, and they aren't shifted to the measured gap. As a check of the size, r²SCAN's lowest structures were relaxed again in the large cell. There is no spin–orbit coupling, dispersion term or vibrational energy. Each run's spin is collinear and fixed. Open shells with no net spin were tried only on dangling bonds in a covalent crystal, or where some moments had turned over by themselves. Holes on separate anions were mostly tried only with parallel spins, so their net spin is undecided.", "known_error": "Against 60 measured levels of pairs, most of them in Si and none a deep one in an oxide, this method's HSE06 missed by 0.09 eV on average and by at most 0.42, so close levels or spins may be in the wrong order, and 14 of the 60 came out metastable or at or beyond a band's edge. Against 18 measured binding energies HSE06 missed by 0.21 eV on average and by at most 0.74, nearly always binding too strongly. Other functionals' values weren't checked against measurements. Levels in wide-gap oxides and nitrides are probably less sure, since they move with the share of exact exchange. The large cell moved about 95% of r²SCAN's levels and bindings by 0.09 eV or less, though it tends to move a layered host's further. Searching 61 defects again, with three times the random moves, found a lower state in HSE06 for 5 of them, by 0.2 to 0.5 eV, and at 7 of 183 stable charges.", "definitions": "The two parts are nearest neighbours of their kinds of site, and an interstitial lies beside its partner or on an atom beside it. A binding energy is the separate parts' energy less the pair's, so it's positive where they attract. At a fixed charge the parts share it in the cheapest way that their counted states allow, which may leave a hole (h⁺) or an electron (e⁻) to the crystal. At a given Fermi level each has its own stable charge, and electrons come and go at that level. A neutral defect is the lowest of its neutral state and its charged ones with their carriers given to the crystal, at the band's edge or self-trapped. Each charge has the lowest sites, shape and spin that were found for it, so a level may join states on unlike sites. Levels are thermodynamic. Stable charges, structures and unlabelled values are HSE06's. A level at or just beyond an edge is of a localised state, and may lie inside the real gap, above all where HSE06's is too narrow. Another functional's values are for the same charges, from its own valence band, and may lie outside its own gap. They're left out where no such state was obtained in it, or its lowest isn't counted. A state isn't counted if a carrier has over 30% of its weight spread on the far half of the atoms, so shallow, hydrogen-like levels are missing, and such a donor or acceptor shows as charged across the gap. Nor is one in which the host breaks down at an extreme charge, by joining its anions with more holes than the parts bring or by further atoms leaving their sites, though most that have a milder charge's shape do count, as do most pairs with v_O at +2. Such states weren't searched in full. A state's energy is its cell's less the perfect cell's, with its electrons exchanged at the valence band's top and no reservoir for its atoms. Its nearest atoms are in Å from its middle. An atom's moment is the spin in its share of the cell, which can be a neighbour's dangling bond's. A small v is a vacancy.", "notes_with_values_in_HSE06_unless_they_name_another_method": [], "band_gap_eV": {"HSE06": 2.84, "PBE0": 3.55, "r2SCAN": 1.77}, "binding_energies": {"at_fixed_charge": [{"reaction": "F_O(+1) + Ta_Sn(+1) → F_O–Ta_Sn(+2)", "binding_eV": {"HSE06": -0.37, "PBE0": -0.37, "r2SCAN": -0.36, "r2SCAN_in_the_large_cell": -0.38}}], "by_fermi_level_in_HSE06": [{"fermi_level": "the valence band's top", "reaction": "F_O(+1) + Ta_Sn(+1) → F_O–Ta_Sn(+2)", "binding_eV": {"HSE06": -0.37}}, {"fermi_level": "mid-gap", "reaction": "F_O(+1) + Ta_Sn(+1) → F_O–Ta_Sn(+2)", "binding_eV": {"HSE06": -0.37}}, {"fermi_level": "the conduction band's bottom", "reaction": "F_O(+1) + Ta_Sn(+1) → F_O–Ta_Sn(+2)", "binding_eV": {"HSE06": -0.37}}], "between_neutral_defects_in_HSE06": {"binding_eV": {"HSE06": -0.37}, "with_their_carriers_in_the_crystal": ["F_O–Ta_Sn(+2)", "F_O(+1)", "Ta_Sn(+1)"]}, "further_apart_in_r2SCAN": {"charge": 2, "about": "Some pairings beyond nearest neighbours, on the nearest pair's kinds of site, each relaxed once at its spin, with no search. A negative energy means that it's bound more strongly.", "pairings": [{"sites_apart_Å": 3.61, "energy_above_the_nearest_pair_eV": {"r2SCAN": -0.08}}, {"sites_apart_Å": 3.81, "energy_above_the_nearest_pair_eV": {"r2SCAN": 0.01}}, {"sites_apart_Å": 4.26, "energy_above_the_nearest_pair_eV": {"r2SCAN": -0.1}}, {"sites_apart_Å": 4.67, "energy_above_the_nearest_pair_eV": {"r2SCAN": -0.03}}, {"sites_apart_Å": 4.83, "energy_above_the_nearest_pair_eV": {"r2SCAN": -0.1}}, {"sites_apart_Å": 4.83, "energy_above_the_nearest_pair_eV": {"r2SCAN": -0.09}}]}}, "stable_charges_in_HSE06": [2], "charge_transition_levels": [], "parts_alone": {"F_O": {"stable_charges_in_HSE06": [1], "charge_transition_levels": []}, "Ta_Sn": {"stable_charges_in_HSE06": [1], "charge_transition_levels": []}}, "states": [{"method": "HSE06", "charge": 2, "stable_for_fermi_levels_eV": [0.0, 2.84], "net_spin_μB": 0, "structure": "One F lies on a 3-fold site of O, with 1 Ta at 2.21 Å, 2 Sn at 2.23 Å and 5 O at 2.63 to 2.80 Å. One Ta lies on a 6-fold site of Sn, with 5 O at 1.87 to 1.98 Å and 1 F at 2.21 Å. Those two atoms are 2.21 Å apart.", "energy_eV": {"HSE06": -4154.616}, "of_which_Kumagai_Oba_correction_eV": 0.639, "nearest_atoms": ["F 0.78 0.78 0.00", "Ta -0.78 -0.78 0.00", "O -2.10 -2.10 0.00", "O -1.53 0.27 -1.50", "O 0.27 -1.53 -1.50", "O -1.53 0.27 1.50", "O 0.27 -1.53 1.50", "Sn 1.82 1.83 -1.67", "Sn 1.82 1.83 1.68", "O 2.64 2.65 0.00"], "next_state_found": {"method": "HSE06", "higher_by_eV": {"HSE06": 0.04}, "net_spin_μB": 0, "structure": "One Ta lies on a 6-fold site of Sn, with 5 O at 1.87 to 1.99 Å and 1 F at 2.20 Å. One F lies on a 3-fold site of O, with 1 Ta at 2.20 Å, 2 Sn at 2.23 to 2.24 Å and 5 O at 2.54 to 2.86 Å. Those two atoms are 2.20 Å apart."}}], "search": {"charges_tried": [0, 1, 2, 3], "r2SCAN_relaxations_in_the_small_cell": 148, "r2SCAN_relaxations_in_the_main_cell": 5, "HSE06_relaxations": 2}, "host_crystal": {"lattice": "relaxed in r²SCAN", "primitive_cell_Å": ["0.0000 0.0000 3.2003", "4.7600 0.0000 0.0000", "0.0000 4.7600 0.0000"], "atoms_Å": ["Sn 0.0000 0.0000 0.0000", "Sn 2.3800 2.3800 1.6002", "O 1.4560 1.4560 0.0000", "O 3.3040 3.3040 0.0000", "O 0.9240 3.8361 1.6002", "O 3.8361 0.9240 1.6002"], "static_permittivity_in_r2SCAN_xx_yy_zz": [11.9, 11.9, 9.6], "supercells": {"small": {"atoms": 72, "nearest_image_Å": 9.6}, "main": {"atoms": 120, "nearest_image_Å": 12.4, "matrix": [[-2, 2, -1], [2, -1, -2], [-2, -2, 1]], "k_point": [0.188, -0.23, 0.25]}, "large": {"atoms": 288, "nearest_image_Å": 16.5}}}, "run_times": ["search of many r²SCAN relaxations, four at a time, in the small cell, 8 runs (72 atoms): 299 to 1,129 s each on 16 vCPUs (AMD EPYC).", "r²SCAN relaxation, in the main cell, 13 runs: 36 to 80 s each on 8 vCPUs (AMD EPYC, Intel Xeon).", "HSE06 band edges, in the primitive cell (6 atoms): 9 s on 32 vCPUs (AMD EPYC).", "r²SCAN band edges, in the primitive cell, 2 runs (6 atoms): 8 s each on 32 vCPUs (AMD EPYC).", "HSE06 relaxation, in the main cell, 3 runs: 6 s each on one H100.", "r²SCAN relaxation, in the large cell, 2 runs: 4 to 6 s each on one H100.", "PBE0 relaxation, in the main cell, 2 runs: 5 to 6 s each on one H100.", "PBE0 band edges, in the primitive cell (6 atoms): 8 s on 32 vCPUs (AMD EPYC)."]}